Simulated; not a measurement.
{"formula": "Cs2MnZr3O8", "space_group": "R3m", "property": "effective masses", "method": {"name": "r²SCAN+U without spin–orbit coupling or phonons, as the bare bands' conductivity masses, averaged over each edge's carriers at 300 K", "program": "The DFT code and BoltzTraP2 26.3.1"}, "notes": ["A carrier's mass is the harmonic mean over directions.", "The distance to the next band is the least at one k-point, among the states within 0.1 eV of the edge.", "The masses are averaged over magnetic domains.", "The moments are held in their order, which a real crystal may have lost at 300 K. Another order, even of nearly the same energy, can halve or double a heavy mass.", "Values are capped at 50 mₑ. A heavier mass is only rough, and the interpolation's noise can make it far too light.", "These masses can depend strongly on the U, and with the same U two codes differed by a quarter in one of our tests. Real carriers in such a crystal may hop as small polarons, which are left out.", "The remaining notes are on the crystal's structure and ground state.", "In our tests on oxides of divalent Mn or Ni, the gap in r²SCAN with a U was mostly too narrow, by up to 1.8 eV.", "r²SCAN+U can choose the wrong magnetic order, or give one to a crystal that really has none."], "caution": "Some of these results are doubtful; see the notes after them.", "structure": {"cell": {"a": 6.497, "c": 21.546}, "sites": [["Cs", "3a", 0, 0, 0], ["Cs", "3a", 0, 0, 0.3542], ["Mn", "3a", 0, 0, 0.5185], ["Zr", "9b", 0.1665, 0.8335, 0.8351], ["O", "3a", 0, 0, 0.2177], ["O", "3a", 0, 0, 0.7867], ["O", "9b", 0.1586, 0.8414, 0.1219], ["O", "9b", 0.1779, 0.8221, 0.5521]], "relaxed_in": "r²SCAN+U (U = 1.7 eV on Mn)", "starting_structure": "a calculated one from the Alexandria database"}, "values": {"electron_mass_mₑ": 2.4, "electron_masses_by_direction_mₑ": {"in the ab plane": 1.6, "along c": 37}, "electron_density_of_states_mass_mₑ": 6.1, "effective_density_of_conduction_states_at_300_K_per_cm3": 3.8e+20, "distance_to_the_next_conduction_band_of_its_spin_eV": 0.0, "hole_mass_mₑ": 6.3, "hole_masses_by_direction_mₑ": {"in the ab plane": 4.2, "along c": "over 50"}, "hole_density_of_states_mass_mₑ": 9.8, "effective_density_of_valence_states_at_300_K_per_cm3": 7.7e+20, "distance_to_the_next_valence_band_of_its_spin_eV": 0.05}, "ground_state": {"method": "r²SCAN+U", "program": "dft", "energy_above_hull_meV_per_atom": 42, "magnetic_order": "antiferromagnetic"}, "notes_on_the_results": {"notes": ["Two bands of one spin meet at the conduction bottom, to within 5 meV.", "Holes: 4.25 mₑ in the ab plane and 260 along c, with a harmonic mean of 6.32. Their density-of-states mass, with all bands and valleys, is 9.78 mₑ. At the edge's own wavevector, the next band of its spin lies 0.22 eV lower. Among the states within 0.1 eV of the edge, that vertical distance falls to about 0.05 eV.", "The magnetic cell is twice as large as the crystal's primitive cell. That folds the bands, so the next band can be the same one, brought from another wavevector."], "on_the_method": {"known_error": "We have no test on magnets or on bands as narrow as its holes', whose masses depend strongly on the functional and the U, and whose real carriers often hop as small polarons."}}, "run_times": {"this_property": ["r²SCAN+U single point with band energies, 6 runs (28 atoms, 100 k-points, spin-polarised): from 82 s (bands at 14 k-points) to 6.8 min (bands at 320 k-points) on 16 vCPUs (Intel Xeon), summing to 26 min.", "BoltzTraP2, band interpolation and Boltzmann transport (28 atoms, 14 bands, 513 irreducible k-points): 25 s on 4 vCPUs (AMD EPYC).", "Together these used 6.9 vCPU-hours."]}}